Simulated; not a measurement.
{"series": "A molecule breaks one of a surface atom's bonds (the etchant: HF; the surface: β-Si₃N₄(0001) with 6.0 NH₂ and 6.0 NH per nm²; the site: 1; the bond: to *NH (a back bond); the atom's end groups: (SH); the atom's bonds to the solid: 3)", "what_changes": "the proton's relay", "about": "These values are gathered from the members' own records, and the series may have further members that aren't given here. A pair of members is compared in the methods that have both. The methods disagree on it if two put it in opposite orders, each by more than any stated margin, and it's otherwise too close to tell if one is within that margin. Signs are counted likewise. A percentage is null where the mean size is within the margin. Agreement between methods doesn't show that they're right.", "quantities": [{"quantity": "the barrier from the lowest earlier minimum on the surface to the saddle, in eV", "methods_and_checks": ["Plane-wave PAW DFT on slabs in VASP 6.6.1, with no zero-point terms. A learned potential proposed the structures, r²SCAN+rVV10 converged them, and any other method is a single point on those. Where 17 saddles from the same search were set against experiments, mostly for small molecules on silicon and metals, r²SCAN+rVV10's energy from the gas was off by 0.38 eV on average (70% of their mean size), and too low in 16. Against seven measured activation energies of eliminations from silanes, halodisilanes and germanes in the gas, r²SCAN+rVV10 with zero-point terms was off by 0.18 eV on average (8%), and missed our mark on the changes between like reactions (0.28 eV off, or about 100% of their mean size). On those molecules ωB97M-V (7%) and CCSD(T) (5%) met our marks. The highest step of one atom's removal didn't predict the measured activation energies of eight whole etches of Si and SiO₂, and missed our mark. Three of those, all by halogens or their atoms, had a stage for which no path to a stable product was found, and the other five were off by 0.8 eV on average (about 80%). These checks, and any counts of repeated searches, are from calculations in our DFT code, another code. The quickest 26 of 28 steps that were searched afresh in both codes had the same sort of outcome, though in one a search found only a part of the path. Their r²SCAN+rVV10 barriers and other energies differed by a mean 0.018 eV (under 2%), and by at most 0.05 eV but for two reaction energies (0.13 and 0.28 eV), whose searches probably found different products. The other 2 weren't compared. RPBE has no dispersion term, so can put a state that dispersion binds, as it does a large adsorbed molecule, far too high. The methods' agreement is therefore also counted without it. A value “on a cluster” is a hybrid's on the slab, corrected to the named method on a cluster that is cut from it, and so isn't independent of that hybrid's."], "members": [{"member": "H₂O", "note": "Its own record lists a doubt. In its adsorbed complex a proton is shared or has passed to a base. Its path passes a lower adduct in which the bond stays as a dative one (intermediate 5, 0.68 eV below the product in r²SCAN+rVV10 with the relay still bound, and perhaps far less without it), and like steps that are written as additions stop at that adduct.", "r²SCAN+rVV10": 2.17, "HSE06-D3(BJ)": 2.24, "rev-vdW-DF2": 2.24, "RPBE": 2.49, "ωB97M-V on a cluster": 2.07}, {"member": "none", "note": "Its own record lists a doubt. Its path passes a lower adduct in which the bond stays as a dative one (intermediate 2, 0.52 eV below the product in r²SCAN+rVV10), and like steps that are written as additions stop at that adduct.", "r²SCAN+rVV10": 2.1, "HSE06-D3(BJ)": 2.18, "rev-vdW-DF2": 2.09, "RPBE": 2.29, "ωB97M-V on a cluster": 2.13}], "agreement": {"margin": 0.03, "all methods but RPBE and ωB97M-V on a cluster": {"on_each_member's_sign": {"agree": 2, "disagree": 0}, "on_each_pair's_order": {"agree": 1, "disagree": 0}}, "all methods": {"on_each_member's_sign": {"agree": 2, "disagree": 0}, "on_each_pair's_order": {"agree": 0, "disagree": 1}}, "HSE06-D3(BJ) against r²SCAN+rVV10": {"on_each_member's_sign": {"agree": 2, "disagree": 0}, "on_each_pair's_order": {"agree": 1, "disagree": 0}, "mean_difference": 0.075, "mean_absolute_difference_as_percent_of_the_mean_size": 3.5, "mean_absolute_difference_in_changes_between_members_as_percent_of_their_mean_size": 14.3}, "rev-vdW-DF2 against r²SCAN+rVV10": {"on_each_member's_sign": {"agree": 2, "disagree": 0}, "on_each_pair's_order": {"agree": 1, "disagree": 0}, "mean_difference": 0.03, "mean_absolute_difference_as_percent_of_the_mean_size": 1.9, "mean_absolute_difference_in_changes_between_members_as_percent_of_their_mean_size": 114.3}, "RPBE against r²SCAN+rVV10": {"on_each_member's_sign": {"agree": 2, "disagree": 0}, "on_each_pair's_order": {"agree": 1, "disagree": 0}, "mean_difference": 0.255, "mean_absolute_difference_as_percent_of_the_mean_size": 11.9, "mean_absolute_difference_in_changes_between_members_as_percent_of_their_mean_size": 185.7}, "ωB97M-V on a cluster against r²SCAN+rVV10": {"on_each_member's_sign": {"agree": 2, "disagree": 0}, "on_each_pair's_order": {"agree": 0, "disagree": 1}, "mean_difference": -0.035, "mean_absolute_difference_as_percent_of_the_mean_size": 3.0, "mean_absolute_difference_in_changes_between_members_as_percent_of_their_mean_size": 185.7}}}, {"quantity": "the largest rise on the whole way from the reactants to the products, any desorption included, in eV", "methods_and_checks": ["Plane-wave PAW DFT on slabs in VASP 6.6.1, with no zero-point terms. A learned potential proposed the structures, r²SCAN+rVV10 converged them, and any other method is a single point on those. Where 17 saddles from the same search were set against experiments, mostly for small molecules on silicon and metals, r²SCAN+rVV10's energy from the gas was off by 0.38 eV on average (70% of their mean size), and too low in 16. Against seven measured activation energies of eliminations from silanes, halodisilanes and germanes in the gas, r²SCAN+rVV10 with zero-point terms was off by 0.18 eV on average (8%), and missed our mark on the changes between like reactions (0.28 eV off, or about 100% of their mean size). On those molecules ωB97M-V (7%) and CCSD(T) (5%) met our marks. The highest step of one atom's removal didn't predict the measured activation energies of eight whole etches of Si and SiO₂, and missed our mark. Three of those, all by halogens or their atoms, had a stage for which no path to a stable product was found, and the other five were off by 0.8 eV on average (about 80%). These checks, and any counts of repeated searches, are from calculations in our DFT code, another code. The quickest 26 of 28 steps that were searched afresh in both codes had the same sort of outcome, though in one a search found only a part of the path. Their r²SCAN+rVV10 barriers and other energies differed by a mean 0.018 eV (under 2%), and by at most 0.05 eV but for two reaction energies (0.13 and 0.28 eV), whose searches probably found different products. The other 2 weren't compared. RPBE has no dispersion term, so can put a state that dispersion binds, as it does a large adsorbed molecule, far too high. The methods' agreement is therefore also counted without it. A value “on a cluster” is a hybrid's on the slab, corrected to the named method on a cluster that is cut from it, and so isn't independent of that hybrid's."], "members": [{"member": "H₂O", "note": "Its own record lists a doubt. In its adsorbed complex a proton is shared or has passed to a base. Its path passes a lower adduct in which the bond stays as a dative one (intermediate 5, 0.68 eV below the product in r²SCAN+rVV10 with the relay still bound, and perhaps far less without it), and like steps that are written as additions stop at that adduct. It includes the relay's own desorption.", "r²SCAN+rVV10": 2.7, "HSE06-D3(BJ)": 2.69, "rev-vdW-DF2": 2.69, "RPBE": 2.49, "ωB97M-V on a cluster": 2.55}, {"member": "none", "note": "Its own record lists a doubt. Its path passes a lower adduct in which the bond stays as a dative one (intermediate 2, 0.52 eV below the product in r²SCAN+rVV10), and like steps that are written as additions stop at that adduct.", "r²SCAN+rVV10": 2.1, "HSE06-D3(BJ)": 2.18, "rev-vdW-DF2": 2.09, "RPBE": 2.29, "ωB97M-V on a cluster": 2.13}], "agreement": {"margin": 0.03, "all methods but RPBE and ωB97M-V on a cluster": {"on_each_member's_sign": {"agree": 2, "disagree": 0}, "on_each_pair's_order": {"agree": 1, "disagree": 0}}, "all methods": {"on_each_member's_sign": {"agree": 2, "disagree": 0}, "on_each_pair's_order": {"agree": 1, "disagree": 0}}, "HSE06-D3(BJ) against r²SCAN+rVV10": {"on_each_member's_sign": {"agree": 2, "disagree": 0}, "on_each_pair's_order": {"agree": 1, "disagree": 0}, "mean_difference": 0.035, "mean_absolute_difference_as_percent_of_the_mean_size": 1.9, "mean_absolute_difference_in_changes_between_members_as_percent_of_their_mean_size": 15.0}, "rev-vdW-DF2 against r²SCAN+rVV10": {"on_each_member's_sign": {"agree": 2, "disagree": 0}, "on_each_pair's_order": {"agree": 1, "disagree": 0}, "mean_difference": -0.01, "mean_absolute_difference_as_percent_of_the_mean_size": 0.4, "mean_absolute_difference_in_changes_between_members_as_percent_of_their_mean_size": 0.0}, "RPBE against r²SCAN+rVV10": {"on_each_member's_sign": {"agree": 2, "disagree": 0}, "on_each_pair's_order": {"agree": 1, "disagree": 0}, "mean_difference": -0.01, "mean_absolute_difference_as_percent_of_the_mean_size": 8.3, "mean_absolute_difference_in_changes_between_members_as_percent_of_their_mean_size": 66.7}, "ωB97M-V on a cluster against r²SCAN+rVV10": {"on_each_member's_sign": {"agree": 2, "disagree": 0}, "on_each_pair's_order": {"agree": 1, "disagree": 0}, "mean_difference": -0.06, "mean_absolute_difference_as_percent_of_the_mean_size": 3.8, "mean_absolute_difference_in_changes_between_members_as_percent_of_their_mean_size": 30.0}}}, {"quantity": "the saddle's energy from the gas, in eV", "methods_and_checks": ["Plane-wave PAW DFT on slabs in VASP 6.6.1, with no zero-point terms. A learned potential proposed the structures, r²SCAN+rVV10 converged them, and any other method is a single point on those. Where 17 saddles from the same search were set against experiments, mostly for small molecules on silicon and metals, r²SCAN+rVV10's energy from the gas was off by 0.38 eV on average (70% of their mean size), and too low in 16. Against seven measured activation energies of eliminations from silanes, halodisilanes and germanes in the gas, r²SCAN+rVV10 with zero-point terms was off by 0.18 eV on average (8%), and missed our mark on the changes between like reactions (0.28 eV off, or about 100% of their mean size). On those molecules ωB97M-V (7%) and CCSD(T) (5%) met our marks. The highest step of one atom's removal didn't predict the measured activation energies of eight whole etches of Si and SiO₂, and missed our mark. Three of those, all by halogens or their atoms, had a stage for which no path to a stable product was found, and the other five were off by 0.8 eV on average (about 80%). These checks, and any counts of repeated searches, are from calculations in our DFT code, another code. The quickest 26 of 28 steps that were searched afresh in both codes had the same sort of outcome, though in one a search found only a part of the path. Their r²SCAN+rVV10 barriers and other energies differed by a mean 0.018 eV (under 2%), and by at most 0.05 eV but for two reaction energies (0.13 and 0.28 eV), whose searches probably found different products. The other 2 weren't compared. RPBE has no dispersion term, so can put a state that dispersion binds, as it does a large adsorbed molecule, far too high. The methods' agreement is therefore also counted without it. A value “on a cluster” is a hybrid's on the slab, corrected to the named method on a cluster that is cut from it, and so isn't independent of that hybrid's."], "members": [{"member": "H₂O", "note": "Its own record lists a doubt. In its adsorbed complex a proton is shared or has passed to a base. Its path passes a lower adduct in which the bond stays as a dative one (intermediate 5, 0.68 eV below the product in r²SCAN+rVV10 with the relay still bound, and perhaps far less without it), and like steps that are written as additions stop at that adduct.", "r²SCAN+rVV10": 0.78, "HSE06-D3(BJ)": 0.99, "rev-vdW-DF2": 0.9, "RPBE": 1.79, "ωB97M-V on a cluster": 0.93}, {"member": "none", "note": "Its own record lists a doubt. Its path passes a lower adduct in which the bond stays as a dative one (intermediate 2, 0.52 eV below the product in r²SCAN+rVV10), and like steps that are written as additions stop at that adduct.", "r²SCAN+rVV10": 1.35, "HSE06-D3(BJ)": 1.5, "rev-vdW-DF2": 1.4, "RPBE": 1.89, "ωB97M-V on a cluster": 1.44}], "agreement": {"margin": 0.03, "all methods but RPBE and ωB97M-V on a cluster": {"on_each_member's_sign": {"agree": 2, "disagree": 0}, "on_each_pair's_order": {"agree": 1, "disagree": 0}}, "all methods": {"on_each_member's_sign": {"agree": 2, "disagree": 0}, "on_each_pair's_order": {"agree": 1, "disagree": 0}}, "HSE06-D3(BJ) against r²SCAN+rVV10": {"on_each_member's_sign": {"agree": 2, "disagree": 0}, "on_each_pair's_order": {"agree": 1, "disagree": 0}, "mean_difference": 0.18, "mean_absolute_difference_as_percent_of_the_mean_size": 16.9, "mean_absolute_difference_in_changes_between_members_as_percent_of_their_mean_size": 10.5}, "rev-vdW-DF2 against r²SCAN+rVV10": {"on_each_member's_sign": {"agree": 2, "disagree": 0}, "on_each_pair's_order": {"agree": 1, "disagree": 0}, "mean_difference": 0.085, "mean_absolute_difference_as_percent_of_the_mean_size": 8.0, "mean_absolute_difference_in_changes_between_members_as_percent_of_their_mean_size": 12.3}, "RPBE against r²SCAN+rVV10": {"on_each_member's_sign": {"agree": 2, "disagree": 0}, "on_each_pair's_order": {"agree": 1, "disagree": 0}, "mean_difference": 0.775, "mean_absolute_difference_as_percent_of_the_mean_size": 72.8, "mean_absolute_difference_in_changes_between_members_as_percent_of_their_mean_size": 82.5}, "ωB97M-V on a cluster against r²SCAN+rVV10": {"on_each_member's_sign": {"agree": 2, "disagree": 0}, "on_each_pair's_order": {"agree": 1, "disagree": 0}, "mean_difference": 0.12, "mean_absolute_difference_as_percent_of_the_mean_size": 11.3, "mean_absolute_difference_in_changes_between_members_as_percent_of_their_mean_size": 10.5}}}, {"quantity": "the adsorption energy, in eV", "methods_and_checks": ["Plane-wave PAW DFT on slabs in VASP 6.6.1, with no zero-point terms. A learned potential proposed the structures, r²SCAN+rVV10 converged them, and any other method is a single point on those. Where 17 saddles from the same search were set against experiments, mostly for small molecules on silicon and metals, r²SCAN+rVV10's energy from the gas was off by 0.38 eV on average (70% of their mean size), and too low in 16. Against seven measured activation energies of eliminations from silanes, halodisilanes and germanes in the gas, r²SCAN+rVV10 with zero-point terms was off by 0.18 eV on average (8%), and missed our mark on the changes between like reactions (0.28 eV off, or about 100% of their mean size). On those molecules ωB97M-V (7%) and CCSD(T) (5%) met our marks. The highest step of one atom's removal didn't predict the measured activation energies of eight whole etches of Si and SiO₂, and missed our mark. Three of those, all by halogens or their atoms, had a stage for which no path to a stable product was found, and the other five were off by 0.8 eV on average (about 80%). These checks, and any counts of repeated searches, are from calculations in our DFT code, another code. The quickest 26 of 28 steps that were searched afresh in both codes had the same sort of outcome, though in one a search found only a part of the path. Their r²SCAN+rVV10 barriers and other energies differed by a mean 0.018 eV (under 2%), and by at most 0.05 eV but for two reaction energies (0.13 and 0.28 eV), whose searches probably found different products. The other 2 weren't compared. RPBE has no dispersion term, so can put a state that dispersion binds, as it does a large adsorbed molecule, far too high. The methods' agreement is therefore also counted without it. A value “on a cluster” is a hybrid's on the slab, corrected to the named method on a cluster that is cut from it, and so isn't independent of that hybrid's."], "members": [{"member": "H₂O", "note": "Its own record lists a doubt. In its adsorbed complex a proton is shared or has passed to a base. Its path passes a lower adduct in which the bond stays as a dative one (intermediate 5, 0.68 eV below the product in r²SCAN+rVV10 with the relay still bound, and perhaps far less without it), and like steps that are written as additions stop at that adduct.", "r²SCAN+rVV10": -1.4, "HSE06-D3(BJ)": -1.26, "rev-vdW-DF2": -1.34, "RPBE": -0.7, "ωB97M-V on a cluster": -1.14}, {"member": "none", "note": "Its own record lists a doubt. Its path passes a lower adduct in which the bond stays as a dative one (intermediate 2, 0.52 eV below the product in r²SCAN+rVV10), and like steps that are written as additions stop at that adduct.", "r²SCAN+rVV10": -0.74, "HSE06-D3(BJ)": -0.68, "rev-vdW-DF2": -0.69, "RPBE": -0.4, "ωB97M-V on a cluster": -0.69}], "agreement": {"margin": 0.03, "all methods but RPBE and ωB97M-V on a cluster": {"on_each_member's_sign": {"agree": 2, "disagree": 0}, "on_each_pair's_order": {"agree": 1, "disagree": 0}}, "all methods": {"on_each_member's_sign": {"agree": 2, "disagree": 0}, "on_each_pair's_order": {"agree": 1, "disagree": 0}}, "HSE06-D3(BJ) against r²SCAN+rVV10": {"on_each_member's_sign": {"agree": 2, "disagree": 0}, "on_each_pair's_order": {"agree": 1, "disagree": 0}, "mean_difference": 0.1, "mean_absolute_difference_as_percent_of_the_mean_size": 9.3, "mean_absolute_difference_in_changes_between_members_as_percent_of_their_mean_size": 12.1}, "rev-vdW-DF2 against r²SCAN+rVV10": {"on_each_member's_sign": {"agree": 2, "disagree": 0}, "on_each_pair's_order": {"agree": 1, "disagree": 0}, "mean_difference": 0.055, "mean_absolute_difference_as_percent_of_the_mean_size": 5.1, "mean_absolute_difference_in_changes_between_members_as_percent_of_their_mean_size": 1.5}, "RPBE against r²SCAN+rVV10": {"on_each_member's_sign": {"agree": 2, "disagree": 0}, "on_each_pair's_order": {"agree": 1, "disagree": 0}, "mean_difference": 0.52, "mean_absolute_difference_as_percent_of_the_mean_size": 48.6, "mean_absolute_difference_in_changes_between_members_as_percent_of_their_mean_size": 54.5}, "ωB97M-V on a cluster against r²SCAN+rVV10": {"on_each_member's_sign": {"agree": 2, "disagree": 0}, "on_each_pair's_order": {"agree": 1, "disagree": 0}, "mean_difference": 0.155, "mean_absolute_difference_as_percent_of_the_mean_size": 14.5, "mean_absolute_difference_in_changes_between_members_as_percent_of_their_mean_size": 31.8}}}, {"quantity": "the reaction energy, in eV", "methods_and_checks": ["Plane-wave PAW DFT on slabs in VASP 6.6.1, with no zero-point terms. A learned potential proposed the structures, r²SCAN+rVV10 converged them, and any other method is a single point on those. Where 17 saddles from the same search were set against experiments, mostly for small molecules on silicon and metals, r²SCAN+rVV10's energy from the gas was off by 0.38 eV on average (70% of their mean size), and too low in 16. Against seven measured activation energies of eliminations from silanes, halodisilanes and germanes in the gas, r²SCAN+rVV10 with zero-point terms was off by 0.18 eV on average (8%), and missed our mark on the changes between like reactions (0.28 eV off, or about 100% of their mean size). On those molecules ωB97M-V (7%) and CCSD(T) (5%) met our marks. The highest step of one atom's removal didn't predict the measured activation energies of eight whole etches of Si and SiO₂, and missed our mark. Three of those, all by halogens or their atoms, had a stage for which no path to a stable product was found, and the other five were off by 0.8 eV on average (about 80%). These checks, and any counts of repeated searches, are from calculations in our DFT code, another code. The quickest 26 of 28 steps that were searched afresh in both codes had the same sort of outcome, though in one a search found only a part of the path. Their r²SCAN+rVV10 barriers and other energies differed by a mean 0.018 eV (under 2%), and by at most 0.05 eV but for two reaction energies (0.13 and 0.28 eV), whose searches probably found different products. The other 2 weren't compared. RPBE has no dispersion term, so can put a state that dispersion binds, as it does a large adsorbed molecule, far too high. The methods' agreement is therefore also counted without it. A value “on a cluster” is a hybrid's on the slab, corrected to the named method on a cluster that is cut from it, and so isn't independent of that hybrid's. A relay comes back unchanged, so it can't change this energy. Any differences here only show which forms of the surface and the product each case's search found."], "members": [{"member": "H₂O", "note": "Its own record lists a doubt. In its adsorbed complex a proton is shared or has passed to a base. Its path passes a lower adduct in which the bond stays as a dative one (intermediate 5, 0.68 eV below the product in r²SCAN+rVV10 with the relay still bound, and perhaps far less without it), and like steps that are written as additions stop at that adduct. It's to the lowest product found. The path's own is +1.31 eV in r²SCAN+rVV10. The lowest product also has Si85–N100 formed, which its energy includes.", "r²SCAN+rVV10": 1.2, "HSE06-D3(BJ)": 1.34, "rev-vdW-DF2": 1.24, "RPBE": 1.69}, {"member": "none", "note": "Its own record lists a doubt. Its path passes a lower adduct in which the bond stays as a dative one (intermediate 2, 0.52 eV below the product in r²SCAN+rVV10), and like steps that are written as additions stop at that adduct. It's to the lowest product found. The path's own is +1.31 eV in r²SCAN+rVV10. The lowest product also has Si85–N100 formed, which its energy includes.", "r²SCAN+rVV10": 1.2, "HSE06-D3(BJ)": 1.34, "rev-vdW-DF2": 1.24, "RPBE": 1.69}], "agreement": {"margin": 0.03, "all methods but RPBE": {"on_each_member's_sign": {"agree": 2, "disagree": 0}, "on_each_pair's_order": {"agree": 0, "disagree": 0, "too_close_to_tell": 1}}, "all methods": {"on_each_member's_sign": {"agree": 2, "disagree": 0}, "on_each_pair's_order": {"agree": 0, "disagree": 0, "too_close_to_tell": 1}}, "HSE06-D3(BJ) against r²SCAN+rVV10": {"on_each_member's_sign": {"agree": 2, "disagree": 0}, "on_each_pair's_order": {"agree": 0, "disagree": 0, "too_close_to_tell": 1}, "mean_difference": 0.14, "mean_absolute_difference_as_percent_of_the_mean_size": 11.7, "mean_absolute_difference_in_changes_between_members_as_percent_of_their_mean_size": null}, "rev-vdW-DF2 against r²SCAN+rVV10": {"on_each_member's_sign": {"agree": 2, "disagree": 0}, "on_each_pair's_order": {"agree": 0, "disagree": 0, "too_close_to_tell": 1}, "mean_difference": 0.04, "mean_absolute_difference_as_percent_of_the_mean_size": 3.3, "mean_absolute_difference_in_changes_between_members_as_percent_of_their_mean_size": null}, "RPBE against r²SCAN+rVV10": {"on_each_member's_sign": {"agree": 2, "disagree": 0}, "on_each_pair's_order": {"agree": 0, "disagree": 0, "too_close_to_tell": 1}, "mean_difference": 0.49, "mean_absolute_difference_as_percent_of_the_mean_size": 40.8, "mean_absolute_difference_in_changes_between_members_as_percent_of_their_mean_size": null}}}]}